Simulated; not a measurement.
{"formula": "C10H15CaNO9P2", "space_group": "P-1", "property": "relaxed structure and formation energy", "method": {"name": "r²SCAN+rVV10", "program": "dft", "known_error": "On molecular and organic crystals with hydrogen in our tests, none with a Hubbard U, it put 14 formation energies 0.1 eV per atom below their measured enthalpies, and made volumes 5% too small, on average. Its competing phases and elements may have used any of our builds. Put on one zero, their energies agreed within 0.13 meV per atom in nine of ten, but about one magnetic run in fifty ended in another state."}, "notes": ["The hull is built from a list of measured and predicted phases of these elements, in the same method. Most of those were relaxed by a learned potential and then loosely by DFT, which in a few left the potential's cell as it was.", "The formation energy leaves out zero-point energy, which matters with so much hydrogen, and in our tests those of compounds rich in N–H bonds lay 0.06 to 0.19 eV per atom below their measured enthalpies.", "An organic compound can lie far above the hull and still keep, since its bonds change only over high barriers.", "The groups are judged by their atoms' distances, and leave out bonds to metals.", "A label such as C1 counts that element's sites, in the structure's order.", "The formation energy is relative to fcc Ca, graphite, black P (measured enthalpies usually start from red P or else from white P, which lies higher), O₂ molecules, N₂ molecules and H₂ molecules.", "Our list of phases has no other structure of this formula, so none was compared.", "The gap in r²SCAN+rVV10 is typically 20 to 30% too narrow, by our tests."], "structure": {"cell": {"a": 6.956, "b": 7.912, "c": 13.991, "alpha": 99.38, "beta": 94.17, "gamma": 101.75}, "sites": [["Ca", "2i", 0.0899, 0.248, 0.3842], ["C", "2i", 0.0251, 0.7415, 0.953], ["C", "2i", 0.0265, 0.2061, 0.9539], ["C", "2i", 0.098, 0.7926, 0.1277], ["C", "2i", 0.1132, 0.2718, 0.135], ["C", "2i", 0.2054, 0.6934, 0.9423], ["C", "2i", 0.273, 0.7343, 0.1173], ["C", "2i", 0.3279, 0.6888, 0.0242], ["C", "2i", 0.3962, 0.7092, 0.2041], ["C", "2i", 0.4223, 0.1634, 0.6312], ["C", "2i", 0.43, 0.9726, 0.7586], ["P", "2i", 0.1742, 0.2043, 0.6426], ["P", "2i", 0.427, 0.7691, 0.6722], ["O", "2i", 0.038, 0.0468, 0.6657], ["O", "2i", 0.0586, 0.2764, 0.217], ["O", "2i", 0.1211, 0.2638, 0.5495], ["O", "2i", 0.1839, 0.5604, 0.4194], ["O", "2i", 0.1918, 0.3567, 0.7326], ["O", "2i", 0.2326, 0.7165, 0.6078], ["O", "2i", 0.2976, 0.2838, 0.1177], ["O", "2i", 0.3931, 0.1807, 0.3802], ["O", "2i", 0.4492, 0.6343, 0.7378], ["N", "2i", 0.4646, 0.8731, 0.2809], ["H", "2i", 0.0552, 0.8327, 0.1993], ["H", "2i", 0.0655, 0.6083, 0.4131], ["H", "2i", 0.1654, 0.1662, 0.946], ["H", "2i", 0.2456, 0.6552, 0.8698], ["H", "2i", 0.2875, 0.4713, 0.7292], ["H", "2i", 0.2301, 0.6081, 0.4888], ["H", "2i", 0.2827, 0.9904, 0.7726], ["H", "2i", 0.3134, 0.6122, 0.2418], ["H", "2i", 0.3427, 0.912, 0.3073], ["H", "2i", 0.4086, 0.0498, 0.5732], ["H", "2i", 0.3945, 0.3129, 0.1818], ["H", "2i", 0.4659, 0.6472, 0.0155], ["H", "2i", 0.4715, 0.3332, 0.8172], ["H", "2i", 0.4845, 0.724, 0.3908], ["H", "2i", 0.5152, 0.9708, 0.8269]], "relaxed_in": "r²SCAN+rVV10", "before_relaxation": {"source": "a measured one from the Crystallography Open Database", "space_group": "P-1", "cell": {"a": 6.993, "b": 8.086, "c": 14.201, "alpha": 101.02, "beta": 95.09, "gamma": 101.32}, "sites": [["Ca", "2i", 0.0874, 0.2346, 0.3842], ["C", "2i", 0.0293, 0.7448, 0.9498], ["C", "2i", 0.0304, 0.2255, 0.9589], ["C", "2i", 0.0919, 0.7679, 0.1213], ["C", "2i", 0.1077, 0.2618, 0.1385], ["C", "2i", 0.2143, 0.7131, 0.9411], ["C", "2i", 0.2739, 0.7291, 0.1123], ["C", "2i", 0.3363, 0.7054, 0.022], ["C", "2i", 0.4006, 0.706, 0.1986], ["C", "2i", 0.4229, 0.1652, 0.6341], ["C", "2i", 0.432, 0.9785, 0.7587], ["P", "2i", 0.1758, 0.2071, 0.6414], ["P", "2i", 0.4272, 0.7771, 0.6714], ["O", "2i", 0.0415, 0.0581, 0.6663], ["O", "2i", 0.0489, 0.2545, 0.2166], ["O", "2i", 0.1233, 0.2551, 0.5478], ["O", "2i", 0.1784, 0.545, 0.4171], ["O", "2i", 0.1943, 0.3648, 0.7282], ["O", "2i", 0.2337, 0.7259, 0.6064], ["O", "2i", 0.2911, 0.2807, 0.1243], ["O", "2i", 0.3935, 0.1772, 0.3779], ["O", "2i", 0.4472, 0.6463, 0.7352], ["N", "2i", 0.4638, 0.8691, 0.2777], ["H", "2i", 0.0514, 0.7898, 0.1822], ["H", "2i", 0.0808, 0.5863, 0.4338], ["H", "2i", 0.1534, 0.2009, 0.9518], ["H", "2i", 0.2577, 0.6969, 0.8806], ["H", "2i", 0.26, 0.446, 0.723], ["H", "2i", 0.2737, 0.5803, 0.4627], ["H", "2i", 0.2986, 0.9893, 0.7673], ["H", "2i", 0.328, 0.6147, 0.2253], ["H", "2i", 0.358, 0.914, 0.301], ["H", "2i", 0.4121, 0.0665, 0.5814], ["H", "2i", 0.4376, 0.3137, 0.2343], ["H", "2i", 0.461, 0.6841, 0.0155], ["H", "2i", 0.4831, 0.3299, 0.8227], ["H", "2i", 0.4972, 0.7364, 0.3841], ["H", "2i", 0.4997, 0.9761, 0.8209]]}}, "values": {"formation_energy_eV_per_atom": -0.874, "energy_above_hull_meV_per_atom": 156, "cohesive_energy_eV_per_atom": 4.87, "band_gap_eV": 3.76, "gap_is_direct": false, "least_direct_gap_eV": 3.78, "density_g_per_cm3": 1.78, "volume_Å3_per_atom": 9.73, "magnetic_order": "none", "covalent_groups_of_non_metals_per_formula_unit": {"C10H13NO8P2": 1, "H2O": 1}, "dimensions_of_bonding": 2, "is_polar": false, "nearest_neighbours_Å": {"O–H": 0.98, "N–H": 1.03, "C–H": 1.08, "C–O": 1.23, "C–C": 1.38, "P–O": 1.5, "Ca–O": 2.28}, "neighbours": {"Ca": "6 O at 2.28 to 2.38 Å [CaO₆ octahedron, angles 86 to 100°]", "C1 and C6": "3 C at 1.39 to 1.50 Å", "C2, C3, C5 and C7": "1 H at 1.08 Å and 2 C at 1.38 to 1.40 Å (C–C–C 120°)", "C4": "2 O at 1.23 and 1.31 Å (124° apart) and 1 C at 1.48 Å", "C8": "2 H at 1.09 Å (109° apart), 1 C at 1.50 Å and 1 N at 1.51 Å (C–C–N 114°)", "C9 and C10": "2 H at 1.09 Å (108 to 110° apart), 1 N at 1.50 to 1.51 Å and 1 P at 1.83 to 1.84 Å (N–C–P 109 to 118°)", "P1 and P2": "3 O at 1.50 to 1.57 Å and 1 C at 1.83 to 1.84 Å", "O1, O3, O6 and O8": "1 P at 1.50 to 1.51 Å and 1 Ca at 2.28 to 2.33 Å", "O2": "1 C at 1.23 Å and 1 Ca at 2.38 Å", "O4": "2 H at 0.98 and 0.99 Å (100° apart) and 1 Ca at 2.38 Å", "O5": "1 H at 1.02 Å and 1 P at 1.57 Å", "O7": "1 H at 1.05 Å and 1 C at 1.31 Å", "O9": "1 H at 1.45 Å (bonded to another atom) and 1 P at 1.54 Å", "N": "1 H at 1.03 Å and 3 C (1 at 1.50 and 2 at 1.51 Å)", "H1, H3, H4, H7, H8, H10, H12, H13, H14 and H15": "1 C at 1.08 to 1.09 Å", "H2": "1 O at 0.98 Å, facing 1 O at 1.86 Å (O–H···O 158°)", "H5 and H6": "1 O at 0.99 to 1.02 Å, facing 1 O at 1.51 to 1.74 Å (O–H···O 160 to 171°)", "H9": "1 N at 1.03 Å, facing 1 O at 2.15 Å (N–H···O 115°)", "H11": "1 O at 1.05 Å, facing 1 O at 1.45 Å (O–H···O 171°)"}, "lowest_mixture_of_other_formulas": [{"formula": "NH4H2PO4", "space_group": "Fdd2", "share_of_atoms": 0.316, "formation_energy_eV_per_atom": -1.296, "structure_is_from": "the Materials Project"}, {"formula": "C", "share_of_atoms": 0.224}, {"formula": "CH4", "space_group": "I-43m", "share_of_atoms": 0.197, "formation_energy_eV_per_atom": -0.258, "structure_is_from": "the Materials Project"}, {"formula": "CaHPO4·2H2O", "space_group": "Cc", "share_of_atoms": 0.171, "formation_energy_eV_per_atom": -1.915, "structure_is_from": "the Materials Project"}, {"formula": "CaHPO4", "space_group": "P1", "share_of_atoms": 0.092, "formation_energy_eV_per_atom": -2.638, "structure_is_from": "the Materials Project"}], "energy_above_that_mixture_meV_per_atom": 156}, "measured": ["The calculation began from the structure of COD 7054949 (Luo et al., New J. Chem., 2015, doi:10.1039/C5NJ00656B)."], "notes_on_the_results": {"notes": ["DFT reaches this structure both by itself and after a learned potential has taken the relaxation's first steps. No distortion of lower symmetry was looked for, except any that an order of spins or orbitals brings, so the crystal may be unstable against one.", "Through its 6 O, Ca shares corners with 4 P. Through its 3 O, each P shares corners with 2 Ca. That count leaves out C and N.", "The strongest bonds, judged by their lengths, form layers, and the shortest contact between those is O–H at 1.51 Å. Between atoms other than H it is O–O at 2.52 Å.", "No moments survive from a start with parallel spins.", "The band gap is indirect, from Γ to the zone-boundary point k = (0, 0.5, −0.5). The least direct gap lies at the zone-boundary point k = (0, 0.5, −0.5). Here k is in the reciprocal axes of the conventional cell."]}, "run_times": {"relaxation_and_ground_state": ["The learned potential PET-MAD, first guess at the structure, which DFT may not use (76 atoms): 46 s on 4 vCPUs (AMD EPYC).", "r²SCAN+rVV10 single point, 2 runs (76 atoms, 18 k-points, spin-polarised): 23 to 24 s each on 16 vCPUs (AMD EPYC).", "r²SCAN+rVV10 relaxation, 3 runs (76 atoms): from 39 s (64 k-points, 2 steps) to 47 s (18 k-points, 13 steps) on 16 vCPUs (AMD EPYC), summing to 2.1 min.", "r²SCAN+rVV10 single point with band energies, 3 runs (76 atoms, 18 k-points): from 23 s (bands at 30 k-points) to 44 s (bands at 94 k-points) on 16 vCPUs (AMD EPYC), summing to 92 s.", "Together these used 74 vCPU-minutes."]}}